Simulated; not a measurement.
{"formula": "Mg2Rh5ZnP2", "space_group": "P4/mbm", "property": "orbital make-up of the electronic states", "method": {"name": "r²SCAN, with Löwdin's projections of the states", "program": "our DFT code", "known_error": "In our tests on 61 crystals, our DFT code and VASP agreed within 0.05 eV on a centre and 1 point on a share nine times in ten, but another choice of orbitals often changes a share by 10 to 60% of itself, and typically moves a centre by 0.1 eV, or by 0.3 for an early metal's d and 0.7 for a metal's p."}, "notes": ["Our DFT code projects the states on free atoms' orbitals, made orthogonal by Löwdin's method, and our own script averages over energy, so counts and shares are approximate.", "A shell's centre is the mean energy of the middle 80% of its filled states, over all its element's atoms, and its marks are the means around their 10% and 90% points. Its count includes its share of the bonds, so a formally empty shell has one too.", "In our tests against measurement (in arXiv:1505.05245 and arXiv:2007.11150), r²SCAN put the d states of Zn and Cd 1.6 to 3.2 eV too high.", "Energies are from the Fermi level, and states are counted down to −12 eV, or −17 for Zn 3d and P 3p. A shell may have gaps between its marks, so its centre is a mean and needn't be a level. Weight in a distant band can pull a mark far out, and the centre too.", "Densities of states are of both spins, and are converged to about 5%, except beside narrow peaks and in dips. Those at the Fermi level are averaged over about 0.1 eV, so beside a steep edge they take in its tail.", "The rest of the states lies in shells that aren't named, such as most elements' outer s, or in no orbital, as between the atoms. Most metals' empty p shells aren't projected on, so their neighbours' counts and shares take in part of that weight."], "structure": {"cell": {"a": 9.349, "c": 3.274}, "sites": [["Mg", "4g", 0.1714, 0.6714, 0], ["Rh", "2c", 0, 0.5, 0.5], ["Rh", "8j", 0.0734, 0.2094, 0.5], ["Zn", "2a", 0, 0, 0], ["P", "4g", 0.3695, 0.8695, 0]], "relaxed_in": "r²SCAN", "starting_structure": "a calculated one from the Alexandria database"}, "values": {"filled_shells": {"Rh 4d": {"electrons_per_atom": 8.5, "centre_eV": -3.11, "lower_mark_eV": -5.9, "upper_mark_eV": -1.4}, "Zn 3d": {"electrons_per_atom": 10.0, "centre_eV": -7.41, "lower_mark_eV": -7.6, "upper_mark_eV": -6.8}, "P 3p": {"electrons_per_atom": 3.5, "centre_eV": -6.14, "lower_mark_eV": -7.8, "upper_mark_eV": -2.3}}, "states_at_the_fermi_level_per_eV_per_atom": 0.26, "mean_states_per_eV_per_atom_in_ranges_from_the_fermi_level": {"−1.5 to 0 eV": 0.46, "−0.3 to 0 eV": 0.24, "0 to 0.3 eV": 0.27, "0 to 1.5 eV": 0.41}, "shares_at_the_fermi_level_percent": {"Rh 4d": 58, "P 3p": 12, "the rest": 30}, "states_at_the_fermi_level_per_eV_per_atom_of_its_element": {"Rh 4d": 0.3, "Zn 3d": 0.007, "P 3p": 0.15}}, "ground_state": {"method": "r²SCAN", "program": "our DFT code", "energy_above_hull_meV_per_atom": 0, "magnetic_order": "none"}, "notes_on_the_results": {"notes": ["Within 1.5 eV of the Fermi level the density of states, per eV and atom and averaged over about 0.1 eV, is highest (1.05) at −1.45 eV. Within 1.5 eV of the Fermi level it is lowest (0.23) at −0.10 eV."]}, "run_times": {"this_property": ["Our DFT code, r²SCAN single point with density of states (20 atoms, 176 k-points, 980-point k-mesh for the density of states): 67 s on 16 vCPUs (Intel Xeon)."]}}